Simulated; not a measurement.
{"formula": "AgInP2Se6", "space_group": "P-31c", "property": "Bader charges", "method": {"name": "r²SCAN+rVV10, with Bader's analysis of the density", "program": "our DFT code", "known_error": "In our tests on over 100 crystals, our DFT code's and VASP's mean charges of an element differed by 0.01 e in the median, and by about 0.3 e at most, in perchlorates, where our DFT code's match a calculation with all the electrons."}, "notes": ["A Bader charge is not an oxidation state: in a salt it's usually smaller, and in an alloy it also counts how the atoms share the space.", "Our own script averages the atoms' charges, and gives any maximum of the density on a bond between two like atoms of a non-metal or metalloid to those atoms.", "The remaining notes are on the crystal's structure and ground state.", "r²SCAN+rVV10 puts Cu's and Ag's filled d levels too high, so such a compound's gap is typically 0.6 to 1.1 eV too narrow, and can close."], "values": {"mean_charges_e": {"Ag": 0.37, "In": 1.21, "P": 0.41, "Se": -0.4}, "mean_basin_volumes_Å3": {"Ag": 19.5, "In": 17.0, "P": 15.0, "Se": 29.7}}, "structure": {"cell": {"a": 6.492, "c": 13.416}, "sites": [["Ag", "2c", "1/3", "2/3", 0.25], ["In", "2a", 0, 0, 0.25], ["P", "4f", "1/3", "2/3", 0.6656], ["Se", "12i", 0.0159, 0.3373, 0.6183]], "relaxed_in": "r²SCAN+rVV10", "starting_structure": "a measured one from the Crystallography Open Database"}, "ground_state": {"method": "r²SCAN+rVV10", "program": "our DFT code", "energy_above_hull_meV_per_atom": 0, "magnetic_order": "none"}, "run_times": {"this_property": ["Our DFT code, r²SCAN+rVV10 single point with Bader charges (20 atoms, 108 k-points): 14 s on 16 vCPUs (AMD EPYC)."]}}